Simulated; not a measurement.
{"formula": "La3Ga5TaO14", "space_group": "P321", "property": "surface energy and work function", "of": {"face": "(1 0 -1 0)", "terminations": ["Ga, with O at 0.16 Å beneath it as cut", "O, with GaO at 0.15 Å beneath it as cut"]}, "method": {"name": "r²SCAN on a slab", "program": "dft", "known_error": "In our r²SCAN tests, work functions were 0.2 eV too low on average and up to 0.7 (37 faces of 16 crystals), and five elements' mean surface energies within 21% of measurement; compounds' are untested."}, "notes": ["The surface stress is rough: in our test on one face of a metal, it went from 0.8 to 1.9 N/m with the mesh and the thickness.", "The cut breaks 11.6 La–O (2.44 to 2.93 Å) and 7.0 Ga–O (1.85 to 1.87 Å) bonds per nm², for the two new faces together.", "The slab's two sides differ, so its energy and stress are their means, and any pair of numbers is in the order of the terminations.", "The slab is bare and stoichiometric. A learned potential (PET-OMat) chose its cut and starting positions, from which r²SCAN relaxed it, with its middle held. A reconstruction may have been missed, and no other thickness was tried.", "The values leave out spin–orbit coupling."], "caution": "Some of these results are doubtful; see the notes after them.", "values": {"mean_surface_energy_J_per_m2": 0.96, "work_function_eV": [5.28, 3.29], "mean_tensile_surface_stress_averaged_over_directions_N_per_m": 1.7, "outer_atoms_move_out_from_slab_middle_A": [{"Ga": 0.35}, {"O": -1.34}]}, "structure": {"cell": {"a": 8.243, "c": 5.227}, "sites": [["La", "3e", 0.4267, 0, 0], ["Ga", "2d", "1/3", "2/3", 0.4699], ["Ga", "3f", 0.7581, 0, 0.5], ["Ta", "1a", 0, 0, 0], ["O", "2d", "1/3", "2/3", 0.8168], ["O", "6g", 0.0773, 0.2198, 0.7622], ["O", "6g", 0.1453, 0.6875, 0.3058]], "relaxed_in": "r²SCAN", "starting_structure": "a calculated one from the Materials Project", "slab": {"atoms": 46, "thickness_A": 14.3, "surface_cell": {"a": 5.23, "b": 8.24, "gamma": 90.0}}}, "ground_state": {"method": "r²SCAN", "program": "dft", "energy_above_hull_meV_per_atom": 71, "magnetic_order": "none"}, "notes_on_the_results": {"notes": ["Relaxing forms new Ga–O bonds of 2.03 Å in place of severed ones.", "It moves O atoms by up to 1.5 Å, so the values are of a face that has rearranged, and may no longer end as it was cut.", "Another cut of this face gives 0.89 J/m², as the mean of its two sides.", "The remaining notes are on the crystal's structure and ground state.", "The ground state's Fermi level lies about 0.8 eV above a gap of about 4.3 eV, with 1 electron between them for every 23 atoms.", "Spin–orbit coupling takes the ground state's density of states at the Fermi level from 0.15 to 0.10 per eV per atom."]}, "run_times": {"this_property": ["The learned potential PET-OMat, first guess at the structure, which DFT may not use (23 atoms): 11 s on 4 vCPUs (AMD EPYC).", "The learned potential PET-OMat, screening and relaxations of candidate slabs, 4 runs: from 2.2 min (at most 112 atoms, 1 face) to 11 min (at most 112 atoms, 9 faces) on 16 vCPUs (AMD EPYC), summing to 29 min.", "r²SCAN relaxation in a fixed cell, 6 runs (cell with vacuum): from 2.4 min (46 atoms, 35 k-points, 11 steps) to 11 min (92 atoms, 16 k-points, 10 steps) on 16 vCPUs, summing to 27 min.", "r²SCAN single point, 9 runs: from 65 s (46 atoms, 77 k-points, cell with vacuum) to 7.3 min (92 atoms, 36 k-points, cell with vacuum) on 16 vCPUs, summing to 32 min.", "r²SCAN single point with band energies, 2 runs (cell with vacuum): 99 s (46 atoms, 77 k-points, bands at 29 k-points) and 4.8 min (92 atoms, 36 k-points, bands at 14 k-points) on 16 vCPUs.", "Together these used 25 vCPU-hours.", "These runs were for 6 cuts of its faces together."]}}